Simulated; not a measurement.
{"formula": "KLiCe2Se4", "space_group": "Cmcm", "property": "refractive index and optical absorption", "method": {"name": "r²SCAN+rVV10 by independent particles, moved to HSE06's gap, without excitons, local fields, phonons or spin–orbit coupling", "program": "dft", "known_error": "We have no test on magnets, and in our tests on 54 other crystals with direct gaps over 1.2 eV, it missed the refractive index measured below the gap by 3% on average."}, "notes": ["Spin–orbit coupling, which is left out, splits a partly filled f shell, and may change the gap and this spectrum markedly.", "The onsets share the error of HSE06's gap. We have no test on such magnets, and in our tests on 44 magnetic insulators of 3d metals HSE06 missed the measured gap by 0.7 eV on average.", "Coordinates of k are in the reciprocal axes of the conventional cell.", "The remaining notes are on the crystal's structure and ground state.", "r²SCAN leaves the 4f electron of trivalent Ce at the Fermi level, which can make an insulator a metal. A partly filled 4f shell has several states in r²SCAN, and a calculation can end in one that is up to 0.1 eV per atom above the lowest.", "Beside the open 4f shell of trivalent Ce, Eu or Yb, the gap in r²SCAN+rVV10 usually opens at the 4f levels, and was 4 to 8 times too narrow in our tests on five oxides.", "r²SCAN+rVV10 can choose the wrong magnetic order, or give one to a crystal that really has none."], "caution": "Some of these results are doubtful; see the notes after them.", "structure": {"cell": {"a": 4.328, "b": 14.267, "c": 14.815}, "sites": [["K", "4c", 0, 0.1088, 0.25], ["Li", "4c", 0, 0.8387, 0.25], ["Ce", "8f", 0, 0.3661, 0.0615], ["Se", "4a", 0, 0, 0], ["Se", "4c", 0, 0.4316, 0.25], ["Se", "8f", 0, 0.2648, 0.6128]], "relaxed_in": "r²SCAN+rVV10", "starting_structure": "a calculated one from the Alexandria database"}, "values": {"refractive_index_at_long_wavelengths": 2.16, "electronic_permittivity": 4.68, "refractive_index_at_589_nm": 2.25, "refractive_index_at_589_nm_by_polarisation": {"along a": 2.26, "along b": 2.22, "along c": 2.25}, "birefringence_at_long_wavelengths": 0.038, "birefringence_at_589_nm": 0.043, "abbe_number": null, "onset_of_direct_absorption_at_1_per_μm_eV": 3.06, "onset_above_band_gap_eV": 0.62, "onset_of_direct_absorption_at_10_per_μm_eV": 4.52, "direct_absorption_at_589_nm_per_μm": 0, "efficiency_of_an_ideal_solar_cell_0.5_μm_thick_by_direct_absorption_percent": 4.4}, "ground_state": {"method": "r²SCAN+rVV10", "program": "dft", "energy_above_hull_meV_per_atom": 8, "magnetic_order": "antiferromagnetic"}, "notes_on_the_results": {"notes": ["Every transition is moved up by 1.91 eV, which makes the least direct gap 2.53 eV, as in HSE06. The band gap in HSE06 is 2.44 eV, and without phonons nothing is absorbed between the two.", "The transition across r²SCAN+rVV10's least direct gap, at the zone-boundary point k = (0, 1, 0), is forbidden or nearly so: its Kane energy 2|p|²/m is under 0.01 eV. The first transition at that point whose mean Kane energy is 1 eV or more lies 2.12 eV higher.", "Direct absorption that is under 1 per μm, but can still matter in a thick piece, begins at the least direct gap of 2.53 eV.", "Some polarisation reaches 1 per μm at 2.87 eV, and each has done so by 3.37 eV. But they don't all reach it at once until 3.75 eV. By axis, it is first reached at 3.00 eV along a, 3.36 eV along b and 2.87 eV along c.", "Up to 10 eV, the mean ε₂, smoothed by 0.1 eV, has peaks of 0.24 at 3.6 eV, 7.5 at 5.5 eV and 6.9 at 8.4 eV.", "The mean index rises by 0.0751 from 656 to 486 nm, for an Abbe number of 16.6, which doesn't count, since the crystal absorbs at or near those wavelengths.", "Sunlight (AM1.5G) offers 7.0 mA/cm² above the band gap of 2.44 eV, of which a film 500 nm thick on a mirror, with no reflection at its front, absorbs 2.3 by direct transitions. With only the radiative loss of a perfect absorber with that gap, a film's efficiency would be 4.4%. That is as uncertain as the absorption near the edge.", "The shift exceeds the gap that it corrects, so the strength of the absorption near the edge is uncertain. Where that absorption is strong, the index is uncertain too, even at long wavelengths. In a magnet one shift for all transitions is crude, and those within an ion's own shell, which colour many such crystals, are missing. r²SCAN+rVV10 misplaces the f levels of Ce, so the transitions from or to them are unreliable."]}, "run_times": {"this_property": ["HSE06 single point with band energies (16 atoms, 20 k-points, bands at 4 k-points, spin-polarised): 16 min on 16 vCPUs (Intel Xeon).", "r²SCAN+rVV10 single point with independent-particle optics, 2 runs (16 atoms, 192 k-points, spin-polarised): 7.0 min (1 k-point for the optics, 74 empty bands) and 47 min (129 empty bands, k·p interpolation between the k-points) on 16 vCPUs (Intel Xeon).", "Together these used 19 vCPU-hours."]}}